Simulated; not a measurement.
{"formula": "ZrCoRu2B", "space_group": "P4/mmm", "property": "plasma frequency and Fermi velocity", "method": {"name": "r²SCAN", "program": "The DFT code and BoltzTraP2 26.3.1", "known_error": "In our tests on 28 metals, its plasma frequencies missed the measured ones by 13% in the median and were mostly too high, most of all in the magnets Fe and FeSn, at 1.7 and 2.6 times the measured."}, "notes": ["BoltzTraP2 interpolated the bands from 165 irreducible k-points. The sums over the Fermi surface are at 300 K, without spin–orbit coupling. The plasma frequency is Drude's, unscreened. All electrons are taken to have one mean free path λ, which isn't calculated. Correlations that make electrons heavier are left out.", "These are the figures of the magnetic order that is given, and can change much with that order.", "The remaining notes are on the crystal's structure and ground state.", "r²SCAN puts the magnetic metals Cr, Fe and Co too low in energy beside many of their compounds, so one that has been made can seem unstable, most of all where that element is among its competing phases.", "r²SCAN can give a metal moments that are too large, or that the real one lacks, and can choose the wrong order."], "structure": {"cell": {"a": 4.127, "c": 3.865}, "sites": [["Zr", "1a", 0, 0, 0], ["Co", "1c", 0.5, 0.5, 0], ["Ru", "2e", 0, 0.5, 0.5], ["B", "1d", 0.5, 0.5, 0.5]], "relaxed_in": "r²SCAN", "starting_structure": "a calculated one from the Alexandria database"}, "values": {"plasma_frequency_eV": 3.15, "rms_fermi_velocity_1e5_m_per_s": 3.37, "resistivity_times_mean_free_path_1e-16_ohm_m2": 18.7, "lowest_plasma_frequency_eV": 3.1, "highest_plasma_frequency_eV": 3.24, "resistivity_times_mean_free_path_along_best_axis_1e-16_ohm_m2": 16.6, "resistivity_times_mean_free_path_along_worst_axis_1e-16_ohm_m2": 20.0}, "ground_state": {"method": "r²SCAN", "program": "dft", "energy_above_hull_meV_per_atom": 49, "magnetic_order": "antiferromagnetic"}, "notes_on_the_results": {"notes": ["The plasma frequency is 3.10 eV in the ab plane and 3.24 along c, with a root mean square of 3.15. On their own k-mesh, these sums have 0.44 states per eV and atom at the Fermi level.", "The resistivity times λ is 20.0 × 10⁻¹⁶ Ω m² in the ab plane and 16.6 along c, with a harmonic mean of 18.7."]}, "run_times": {"this_property": ["r²SCAN single point with band energies, 3 runs (10 atoms, 648 k-points, spin-polarised): from 11 s (bands at 69 k-points) to 30 s (bands at 320 k-points) on 16 vCPUs (AMD EPYC), summing to 58 s.", "BoltzTraP2, band interpolation and Boltzmann transport, 2 runs (10 atoms, 12 bands): 6 s (69 irreducible k-points) and 8 s (165 irreducible k-points) on 4 vCPUs (AMD EPYC).", "Together these used 16 vCPU-minutes."]}}